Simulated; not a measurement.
{"formula": "KNa2O(OH)", "space_group": "I4mm", "property": "point defect", "of": {"defect": "interstitial H"}, "method": {"name": "r²SCAN supercell at one k-point, searched from several starting structures in PBEsol, corrected for its size, and set against HSE06's band edges", "program": "VASP 6.6.1, with our DFT code for the band edges and the permittivity, and pydefect 0.10.1 for the correction", "known_error": "Hydrogen's levels were 0.07 eV from measured ones on average in eight semiconductors, though in wide gaps it came out deep where a shallow state is also seen; formation energies were 0.5 eV off for Schottky and Frenkel pairs, nearly all in halides, and a like calculation of neutral oxygen vacancies was 0.8 eV off."}, "notes": ["Charges from +1 to −1 were calculated, in a supercell of 54 atoms whose images lie 9.8 Å apart. There, at one mean-value k-point, away from Γ, VASP relaxed eleven defect structures with PBEsol, and then, with r²SCAN, the best at each charge that the defect held. A relaxation stops, often at its first step in the second functional, once it is predicted to gain under 4 meV more in the first or 8 meV in the second, and that gain is counted. One that runs out of steps may have up to 50 meV left. The size correction (after Kumagai and Oba) uses a static permittivity of 8.2 to 14.2 by axis.", "Only its likeliest places were calculated, so a lower one may have been missed. Only the nearest neighbours are listed, so longer bonds may be left out. HSE06 often makes so wide a gap too narrow, by a few tenths of an eV or, in the widest, by over 2 eV, so levels may lie further from one edge or both than is given, and one just inside the true gap may be missed. The edges' error also passes into the formation energies of charged states, and of those with a shallow or localised carrier.", "The remaining notes are on the crystal's structure and ground state.", "The gap in r²SCAN is typically 20 to 30% too narrow, by our tests."], "caution": "Some of these results are doubtful; see the notes after them.", "structure": {"cell": {"a": 3.901, "c": 10.448}, "sites": [["K", "2a", 0, 0, 0], ["Na", "4b", 0, 0.5, 0.2416], ["O", "2a", 0, 0, 0.364], ["O", "2a", 0, 0, 0.6302], ["H", "2a", 0, 0, 0.4601]], "relaxed_in": "r²SCAN", "starting_structure": "a calculated one, made by putting other elements into a structure from the Materials Project or the Crystallography Open Database and relaxing it with the learned potential PET-OMat"}, "values": {"host_band_gap_eV": 3.84, "stable_charges": [1, -1], "further_charges_may_be_stable": true, "transition_levels": [{"charges": "+1/-1", "above_valence_band_eV": 3.14, "below_conduction_band_eV": 0.7}], "formation_energy_with_fermi_level_at_valence_band_top_eV": {"+1": -1.77, "-1": 4.51}, "formation_energy_with_fermi_level_in_mid_gap_eV": 0.15, "growth_for_these_energies": {"favours_the_defect": "most", "chemical_potentials_from_elements_at_0_K_eV": {"H": -0.71}, "in_equilibrium_with": ["the phases into which the crystal would decompose, in its place", "H₂ gas at 1000 K and 1 bar"]}, "opposite_growth": {"chemical_potentials_from_elements_at_0_K_eV": {"H": -1.96}, "in_equilibrium_with": ["the phases into which the crystal would decompose, in its place", "solid KOH from the Materials Project", "solid K₂O₂ from the Materials Project"], "adds_to_formation_energy_eV": 1.25}}, "ground_state": {"method": "r²SCAN", "program": "our DFT code", "energy_above_hull_meV_per_atom": 41, "magnetic_order": "none"}, "notes_on_the_results": {"notes": ["Aligned by the mean electrostatic potential, HSE06's valence-band top lies 0.73 eV below r²SCAN's, and its conduction-band bottom 0.13 eV above r²SCAN's, whose gap is 2.98 eV with the supercell's settings. Unless it is said below, a deep level stays put while those edges move, so its depth changes by that edge's shift.", "The level (+1/−1) is where those two charges cross, but the charge 0 may be stable between them, since the search for a trapped electron found only one that has at most a quarter of its orbital on any one atom, and whose depth this method can't give. Such a carrier can still be a small polaron that one atom shares with its neighbours. By r²SCAN or r²SCAN+rVV10, with the self-interaction taken out, most that we examined had over two thirds of their orbital on seven atoms. The charge of −1 may not be stable at all, since the state at a charge of 0 may lie lower.", "At a charge of +1, it has 1 O at 0.97 Å, and one H atom has moved 0.7 Å away from it. At a charge of −1, it has 4 Na at 2.10 Å, 1 K at 2.20 Å and 1 O at 2.47 Å.", "These energies put the crystal 41 meV per atom above its competing phases of other formulas, so it is taken as level with them, which narrows the chemical potentials' range or fixes them.", "These further numbers aren't settled. A state at a charge of 0 isn't counted, since a carrier might trap itself more deeply. If it is counted, then by r²SCAN's own states, at +1, 0 and −1, the metastable (+1/0) lies 0.20 eV below the conduction-band bottom. At a charge of 0 the search for a trapped electron found one that is bound by 0.95 eV, but only 19% of it lies on its leading atom. The distortion that traps the electron costs 1.12 eV, so that its light would peak at 1.78 eV.", "H₂ and O₂ are taken as no richer than at 1000 K and 1 bar, and all else is at 0 K. Steam and hydrogen's other gaseous compounds are counted only as solids at 0 K, so in a crystal that hydrogen reduces easily the true formation energy is higher. With the Fermi level less than 1.77 eV above the valence-band top its energy is below zero, so it would form until it had pushed the Fermi level back."]}, "run_times": {"this_property": ["Our DFT code, r²SCAN single point (6 atoms, 128 k-points): 5 s on 4 vCPUs (Intel Xeon).", "Our DFT code, HSE06 single point with band energies, 2 runs (6 atoms, 147 k-points): 2.6 min (bands at 2 k-points) and 2.7 min (bands at 1 k-point) on 16 vCPUs (Intel Xeon).", "Our DFT code, r²SCAN single point with band energies (6 atoms, 243 k-points, bands at 4 k-points): 5 s on 4 vCPUs (Intel Xeon).", "Our DFT code, r²SCAN DFPT Γ-point phonons, permittivity and Born charges with their ground state (6 atoms, 128 k-points, further k-points of its own for the field's response): 17 s on 4 vCPUs (Intel Xeon).", "pydefect, finite-size charge corrections, 16 runs: 2 to 4 s each on 4 vCPUs (AMD EPYC), summing to 44 s.", "Its runs, timed or not, include those on the perfect crystal, and any on an element, but not those behind its hull of competing phases."]}}